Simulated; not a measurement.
{"formula": "Ni9Pt2Sb", "space_group": "P4/mmm", "property": "Bader charges", "method": {"name": "r²SCAN, with Bader's analysis of the density", "program": "our DFT code", "known_error": "In our tests on over 100 crystals, our DFT code's and VASP's mean charges of an element differed by 0.01 e in the median, and by about 0.3 e at most, in perchlorates, where our DFT code's match a calculation with all the electrons."}, "notes": ["Sites are numbered by element in the order of the structure's list, and are given only where an element's atoms differ by 0.05 e or more.", "A Bader charge is not an oxidation state: in a salt it's usually smaller, and in an alloy it also counts how the atoms share the space.", "Our own script averages the atoms' charges, and gives any maximum of the density on a bond between two like atoms of a non-metal or metalloid to those atoms.", "Electrons between the atoms, as in an electride, count as an atom's unless the density has a maximum there.", "The values leave out spin–orbit coupling.", "The remaining notes are on the crystal's structure and ground state.", "r²SCAN can give a metal moments that are too large, or that the real one lacks, and can choose the wrong order."], "caution": "The crystal's structure or ground state is in some doubt; see the notes after the results.", "structure": {"cell": {"a": 3.656, "c": 10.872}, "sites": [["Ni", "1a", 0, 0, 0], ["Ni", "2e", 0, 0.5, 0.5], ["Ni", "2g", 0, 0, 0.3341], ["Ni", "4i", 0, 0.5, 0.1704], ["Pt", "2h", 0.5, 0.5, 0.3371], ["Sb", "1c", 0.5, 0.5, 0]], "relaxed_in": "r²SCAN", "starting_structure": "a calculated one from the Alexandria database"}, "values": {"mean_charges_e": {"Ni": 0.12, "Pt": -0.69, "Sb": 0.3}, "charges_of_unlike_sites_e": {"Ni1": -0.11, "Ni2": 0.25, "Ni3": 0.23, "Ni4": 0.06}, "mean_basin_volumes_Å3": {"Ni": 10.6, "Pt": 16.8, "Sb": 16.1}}, "ground_state": {"method": "r²SCAN", "program": "our DFT code", "energy_above_hull_meV_per_atom": 36, "magnetic_order": "ferromagnetic", "kind_of_order_is_decided_in_this_method": false}, "notes_on_the_results": {"notes": ["The remaining notes are on the crystal's structure and ground state.", "The magnetic order is undecided, since the lowest states are too close to rank with confidence."]}, "run_times": {"this_property": ["Our DFT code, r²SCAN single point with Bader charges (12 atoms, 784 k-points, spin-polarised): 62 s on 16 vCPUs (Intel Xeon)."]}}